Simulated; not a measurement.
{"formula": "Y8PtTe4S3", "space_group": "R-3m", "property": "orbital make-up of the electronic states", "method": {"name": "r²SCAN+rVV10, with Löwdin's projections of the states", "program": "our DFT code", "known_error": "In our tests on 61 crystals, our DFT code and VASP agreed within 0.05 eV on a centre and 1 point on a share nine times in ten, but another choice of orbitals often changes a share by 10 to 60% of itself, and typically moves a centre by 0.1 eV, or by 0.3 for an early metal's d and 0.7 for a metal's p."}, "notes": ["Our DFT code projects the states on free atoms' orbitals, made orthogonal by Löwdin's method, and our own script averages over energy, so counts and shares are approximate.", "A shell's centre is the mean energy of the middle 80% of its filled states, over all its element's atoms, and its marks are the means around their 10% and 90% points. Its count includes its share of the bonds, so a formally empty shell has one too.", "Energies are from the Fermi level, and states are counted down to −12 eV, or −17 for Y 4d, Te 5s, Te 5p and S 3p. A shell may have gaps between its marks, so its centre is a mean and needn't be a level. Weight in a distant band can pull a mark far out, and the centre too.", "Densities of states are of both spins, and are converged to about 5%, except beside narrow peaks and in dips. Those at the Fermi level are averaged over about 0.1 eV, so beside a steep edge they take in its tail.", "The rest of the states lies in shells that aren't named, such as most elements' outer s, or in no orbital, as between the atoms. Most metals' empty p shells aren't projected on, so their neighbours' counts and shares take in part of that weight.", "The d shell of Y is wide enough to take in part of the neighbours' states, so its weight in the filled states and at the Fermi level can be too high.", "These states are calculated without spin–orbit coupling, which would split Pt 5d and Te 5p."], "values": {"filled_shells": {"Y 4d": {"electrons_per_atom": 2.2, "centre_eV": -3.23, "lower_mark_eV": null, "upper_mark_eV": -0.3}, "Pt 5d": {"electrons_per_atom": 8.9, "centre_eV": -3.86, "lower_mark_eV": -4.4, "upper_mark_eV": -3.2}, "Te 5s": {"electrons_per_atom": 1.6, "centre_eV": -12.47, "lower_mark_eV": -12.8, "upper_mark_eV": -11.9}, "Te 5p": {"electrons_per_atom": 4.6, "centre_eV": -4.05, "lower_mark_eV": -5.5, "upper_mark_eV": -2.8}, "S 3p": {"electrons_per_atom": 4.6, "centre_eV": -5.37, "lower_mark_eV": -6.2, "upper_mark_eV": -4.2}}, "states_at_the_fermi_level_per_eV_per_atom": 0.39, "mean_states_per_eV_per_atom_in_ranges_from_the_fermi_level": {"−1.5 to 0 eV": 0.33, "−0.3 to 0 eV": 0.41, "0 to 0.3 eV": 0.49, "0 to 1.5 eV": 0.53}, "shares_at_the_fermi_level_percent": {"Y 4d": 78, "Te 5p": 5, "S 3p": 2, "Pt 5d": 1, "the rest": 14}, "states_at_the_fermi_level_per_eV_per_atom_of_its_element": {"Y 4d": 0.61, "Pt 5d": 0.061, "Te 5s": 0.006, "Te 5p": 0.079, "S 3p": 0.038}}, "structure": {"cell": {"a": 8.234, "c": 20.821}, "sites": [["Y", "6c", 0, 0, 0.2642], ["Y", "18h", 0.1649, 0.8351, 0.0705], ["Pt", "3a", 0, 0, 0], ["Te", "3b", 0, 0, 0.5], ["Te", "9d", 0.5, 0, 0.5], ["S", "9e", 0.5, 0, 0]], "relaxed_in": "r²SCAN+rVV10", "starting_structure": "a calculated one from the Alexandria database"}, "ground_state": {"method": "r²SCAN+rVV10", "program": "our DFT code", "energy_above_hull_meV_per_atom": 34, "magnetic_order": "none"}, "notes_on_the_results": {"notes": ["Part of Y 4d lies far down, among the s bands, which pull its lower mark down to −8.9 eV, so that isn't given as a value.", "Within 1.5 eV of the Fermi level the density of states, per eV and atom and averaged over about 0.1 eV, is highest (0.77) at +1.35 eV. Unaveraged, it is under 0.002, as in a gap or a very light band, from about −2.27 to −1.17 eV."]}, "run_times": {"this_property": ["Our DFT code, r²SCAN+rVV10 single point with density of states (16 atoms, 6×6×6 k-mesh, 10×10×10 k-mesh for the density of states): 25 s on 16 vCPUs (AMD EPYC)."]}}